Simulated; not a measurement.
{"formula": "CuScSnTe3", "space_group": "P2_1/m", "property": "effective masses", "method": {"name": "r²SCAN+rVV10 without spin–orbit coupling or phonons, as the bare bands' conductivity masses, averaged over each edge's carriers at 300 K", "program": "The DFT code and BoltzTraP2 26.3.1", "known_error": "In our tests against HSE06 with spin–orbit coupling, r²SCAN's mean masses were 8% off for the electrons of 12 semiconductors and 13% off for the holes of nine, which were mostly too light."}, "notes": ["A carrier's mass is the harmonic mean over directions.", "The distance to the next band is the least at one k-point, among the states within 0.1 eV of the edge.", "Spin–orbit coupling on its heavy atoms can change the masses markedly.", "Coordinates of k are in the reciprocal axes of the conventional cell.", "The remaining notes are on the crystal's structure and ground state.", "r²SCAN+rVV10 puts Cu's and Ag's filled d levels too high, so such a compound's gap is typically 0.6 to 1.1 eV too narrow, and can close."], "values": {"electron_mass_mₑ": 0.34, "electron_masses_by_direction_mₑ": {"at 3° from c": 0.15, "along b": 0.61, "at 3° from the normal to the bc plane": 1.9}, "electron_density_of_states_mass_mₑ": 0.93, "effective_density_of_conduction_states_at_300_K_per_cm3": 2.3e+19, "conduction_bottom_at": "zone-boundary point k = (0, 0.5, 0)", "distance_to_the_next_conduction_band_eV": 0.0, "hole_mass_mₑ": 0.52, "hole_masses_by_direction_mₑ": {"along b": 0.25, "at 16° from a": 0.96, "at 16° from the normal to the ab plane": 1.2}, "hole_density_of_states_mass_mₑ": 2.1, "effective_density_of_valence_states_at_300_K_per_cm3": 7.4e+19, "valence_top_at": "near k = (0.3, 0.07, −0.38)", "distance_to_the_next_valence_band_eV": 0.0}, "structure": {"cell": {"a": 8.662, "b": 4.145, "c": 9.402, "beta": 105.02}, "sites": [["Cu", "2e", 0.0739, 0.25, 0.0756], ["Sc", "2e", 0.6778, 0.25, 0.6681], ["Sn", "2e", 0.1934, 0.25, 0.7435], ["Te", "2e", 0.0972, 0.25, 0.3642], ["Te", "2e", 0.5649, 0.25, 0.3436], ["Te", "2e", 0.7585, 0.25, 0.9845]], "relaxed_in": "r²SCAN+rVV10", "starting_structure": "a calculated one from the Alexandria database"}, "ground_state": {"method": "r²SCAN+rVV10", "program": "dft", "energy_above_hull_meV_per_atom": 50, "magnetic_order": "none"}, "notes_on_the_results": {"notes": ["Two bands meet at the conduction bottom, to within 5 meV."]}, "run_times": {"this_property": ["r²SCAN+rVV10 single point with band energies, 6 runs (12 atoms, 72 k-points): from 17 s (bands at 52 k-points) to 42 s (bands at 320 k-points) on 16 vCPUs (Intel Xeon), summing to 3.0 min.", "r²SCAN+rVV10 single point with band energies (12 atoms, 72 k-points, bands at 2 k-points): 23 s on 4 vCPUs (Intel Xeon).", "BoltzTraP2, band interpolation and Boltzmann transport (12 atoms, 8 bands, 812 irreducible k-points): 28 s on 4 vCPUs (Intel Xeon).", "Together these used 51 vCPU-minutes."]}}